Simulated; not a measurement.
{"formula": "Pd8Cu2S", "space_group": "Immm", "property": "relaxed structure and formation energy", "method": {"name": "r²SCAN", "program": "dft", "known_error": "On alloys and other crystals with few anions or none in our tests, it missed measured formation enthalpies by 0.05 eV per atom and volumes by 1.5% on average. Its competing phases and elements may have used any of our builds. Put on one zero, their energies agreed within 0.13 meV per atom in nine of ten, but about one magnetic run in fifty ended in another state."}, "notes": ["A learned potential took the relaxation's first steps, and DFT finished it. No distortion of lower symmetry was looked for, except any that an order of spins or orbitals brings, so the crystal may be unstable against one.", "The hull is built from a list of measured and predicted phases of these elements, in the same method. Most of those were relaxed by a learned potential and then loosely by DFT, which in a few left the potential's cell as it was.", "In our tests the cohesive energies of 22 transition metals missed by 0.4 eV per atom on average, and a compound carries its elements' errors in proportion.", "The states at the Fermi level are averaged over about 0.1 eV.", "A label such as Pd1 counts that element's sites, in the structure's order.", "The formation energy is relative to fcc Pd (ferromagnetic in r²SCAN, unlike the real metal; the moments lower that metal by about 10 meV per Pd atom), fcc Cu and orthorhombic S₈.", "Our list of phases has no other structure of this formula, so none was compared."], "values": {"formation_energy_eV_per_atom": -0.081, "energy_above_hull_meV_per_atom": 64, "cohesive_energy_eV_per_atom": 4.04, "band_gap_eV": 0.0, "states_at_fermi_level_per_eV_per_atom": 0.63, "unenhanced_sommerfeld_coefficient_mJ_per_K2_per_mol_of_atoms": 1.5, "density_g_per_cm3": 10.45, "volume_Å3_per_atom": 14.6, "magnetic_order": "none", "dimensions_of_bonding": 3, "is_polar": false, "nearest_neighbours_Å": {"Pd–S": 2.28, "Pd–Pd": 2.66, "Pd–Cu": 2.68}, "neighbours": {"Pd1": "2 S at 2.64 Å, 8 Pd (1 at 2.70, 1 at 2.83 and 6 at 2.84 Å) and 2 Cu at 2.77 Å", "Pd2": "8 Pd (2 at 2.66, 4 at 2.73 and 2 at 2.84 Å) and 4 Cu (2 at 2.76 and 2 at 2.77 Å) [anticuboctahedron]", "Pd3": "1 S at 2.28 Å, 7 Pd at 2.66 to 2.85 Å and 3 Cu (2 at 2.68 and 1 at 2.74 Å)", "Cu": "12 Pd at 2.68 to 2.77 Å [anticuboctahedron]", "S": "8 Pd (4 at 2.28 and 4 at 2.64 Å) [SPd₈ cube]"}, "shortest_distances_of_other_pairs_Å": {"Cu–Cu": 3.93}, "lowest_mixture_of_other_formulas": [{"formula": "Pd4S", "space_group": "P-42_1c", "share_of_atoms": 0.455, "formation_energy_eV_per_atom": -0.218, "structure_is_from": "the Materials Project"}, {"formula": "PdCu", "space_group": "Pm-3m", "share_of_atoms": 0.364, "formation_energy_eV_per_atom": -0.124, "structure_is_from": "the Materials Project"}, {"formula": "Pd", "share_of_atoms": 0.182}], "energy_above_that_mixture_meV_per_atom": 64}, "structure": {"cell": {"a": 4.447, "b": 5.528, "c": 13.061}, "sites": [["Pd", "4g", 0, 0.2558, 0], ["Pd", "4i", 0, 0, 0.1883], ["Pd", "8l", 0, 0.2422, 0.3642], ["Cu", "4j", 0.5, 0, 0.3147], ["S", "2b", 0, 0.5, 0.5]], "relaxed_in": "r²SCAN", "before_relaxation": {"source": "a calculated one from the Alexandria database", "space_group": "Immm", "cell": {"a": 4.491, "b": 5.59, "c": 13.224}, "sites": [["Pd", "4g", 0, 0.255, 0], ["Pd", "4i", 0, 0, 0.1881], ["Pd", "8l", 0, 0.2422, 0.3643], ["Cu", "4j", 0.5, 0, 0.3149], ["S", "2b", 0, 0.5, 0.5]]}}, "notes_on_the_results": {"notes": ["No lower state came from starting with parallel spins."]}, "run_times": {"relaxation_and_ground_state": ["The learned potential PET-MAD, first guess at the structure, which DFT may not use (11 atoms): 12 s on 4 vCPUs (AMD EPYC).", "r²SCAN single point, 5 runs (11 atoms): from 14 s (200 k-points, light settings) to 34 s (576 k-points) on 4 vCPUs (AMD EPYC), summing to 1.8 min.", "r²SCAN relaxation (11 atoms, 240 k-points, 6 steps): 9 s on 16 vCPUs (AMD EPYC).", "r²SCAN single point with band energies (11 atoms, 320 k-points, bands at 233 k-points): 17 s on 16 vCPUs (AMD EPYC).", "Together these used 15 vCPU-minutes."]}}